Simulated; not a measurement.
{"formula": "K2La2Ti3O10", "space_group": "I4/mmm", "property": "relaxed structure and formation energy", "method": {"name": "r²SCAN", "program": "dft", "known_error": "On oxides and halides in our tests, it missed measured formation enthalpies by 0.07 eV per atom and volumes by 1% on average. Its competing phases and elements may have used one too. Put on one zero, their energies agreed within 0.13 meV per atom in nine of ten, but about one magnetic run in fifty ended in another state."}, "notes": ["The hull is built from a list of measured and predicted phases of these elements, in the same method. Most of those were relaxed by a learned potential and then loosely by DFT, which in a few left the potential's cell as it was.", "In our tests the cohesive energies of 22 transition metals missed by 0.4 eV per atom on average, and a compound carries its elements' errors in proportion.", "A label such as Ti1 counts that element's sites, in the structure's order.", "The formation energy is relative to bcc K, double hcp La, ω-Ti (lower in r²SCAN than its usual form) and O₂ molecules.", "Our list of phases has no other structure of this formula, so none was compared.", "The gap in r²SCAN is typically 20 to 30% too narrow, by our tests."], "caution": "Some of these results are doubtful; see the notes after them.", "structure": {"cell": {"a": 3.881, "c": 29.713}, "sites": [["K", "4e", 0, 0, 0.2922], ["La", "4e", 0, 0, 0.4282], ["Ti", "2a", 0, 0, 0], ["Ti", "4e", 0, 0, 0.1408], ["O", "4c", 0, 0.5, 0], ["O", "4e", 0, 0, 0.0645], ["O", "4e", 0, 0, 0.1995], ["O", "8g", 0, 0.5, 0.1275]], "relaxed_in": "r²SCAN", "before_relaxation": {"source": "a calculated one from the Materials Project", "space_group": "I4/mmm", "cell": {"a": 3.911, "c": 30.058}, "sites": [["K", "4e", 0, 0, 0.2923], ["La", "4e", 0, 0, 0.4284], ["Ti", "2a", 0, 0, 0], ["Ti", "4e", 0, 0, 0.1399], ["O", "4c", 0, 0.5, 0], ["O", "4e", 0, 0, 0.0642], ["O", "4e", 0, 0, 0.1986], ["O", "8g", 0, 0.5, 0.1265]]}}, "values": {"formation_energy_eV_per_atom": -3.32, "energy_above_hull_meV_per_atom": 0, "cohesive_energy_eV_per_atom": 6.38, "band_gap_eV": 2.51, "gap_is_direct": false, "least_direct_gap_eV": 2.67, "density_g_per_cm3": 4.89, "volume_Å3_per_atom": 13.17, "magnetic_order": "none", "dimensions_of_bonding": 3, "is_polar": false, "nearest_neighbours_Å": {"Ti–O": 1.74, "La–O": 2.55, "K–O": 2.75}, "neighbours": {"K": "9 O (1 at 2.75, 4 at 2.76 and 4 at 3.08 Å)", "La": "12 O (4 at 2.55, 4 at 2.75 and 4 at 2.88 Å) [LaO₁₂ cuboctahedron]", "Ti1": "6 O (2 at 1.91 and 4 at 1.94 Å) [TiO₆ octahedron]", "Ti2": "6 O (1 at 1.74, 4 at 1.98 and 1 at 2.27 Å) [TiO₆ octahedron, uneven bonds, angles 78 to 102°]", "O1": "2 Ti at 1.94 Å (180° apart) and 4 La at 2.88 Å", "O2": "2 Ti at 1.91 and 2.27 Å (180° apart) and 4 La at 2.75 Å", "O3": "1 Ti at 1.74 Å and 5 K (1 at 2.75 and 4 at 2.76 Å)", "O4": "2 Ti at 1.98 Å (157° apart), 2 La at 2.55 Å and 2 K at 3.08 Å"}, "shortest_distances_of_other_pairs_Å": {"K–Ti": 3.39, "La–Ti": 3.43, "K–K": 3.72, "La–La": 3.88, "Ti–Ti": 3.88}, "lowest_mixture_of_other_formulas": [{"formula": "KLaTi2O6", "space_group": "P4/mmm", "share_of_atoms": 0.588, "formation_energy_eV_per_atom": -3.35, "structure_is_from": "our own calculations"}, {"formula": "KLaTiO4", "space_group": "P4/nmm", "share_of_atoms": 0.412, "formation_energy_eV_per_atom": -3.265, "structure_is_from": "the Materials Project"}], "energy_above_that_mixture_meV_per_atom": -5}, "measured": ["The measured optical gap is 3.43 eV, at an unstated temperature, by diffuse reflectance, on a powder, taken here to be of the form with space group I4/mmm (Wang et al., “Tailoring the Photocatalytic Activity of Layered Perovskites by Opening the Interlayer Vacancy via Ion-exchange Reactions”).", "Measured: band gap 3.6 eV (Ruddlesden-Popper, undoped).", "Measured: band gap 3.5 eV.", "Measured: band gap 3.4 eV."], "notes_on_the_results": {"notes": ["A learned potential took the relaxation's first steps, and DFT finished it. Its relaxation looked for no distortion of lower symmetry, except any that an order of spins or orbitals brings. A separate calculation of its harmonic phonons, in the same method, gave an imaginary mode. That may mean that the crystal would distort at 0 K. These values are for the structure as given.", "Through its 12 O, La shares faces with 5 La and 8 Ti, and corners with 8 La. Through its 6 O, Ti1 shares faces with 8 La, and corners with 6 Ti (Ti–O–Ti 180°). Through its 6 O, Ti2 shares faces with 4 La, and corners with 5 Ti (Ti–O–Ti 157 to 180°). That count leaves out K.", "The relaxed crystal is itself among the listed phases, one from the Materials Project, and the Materials Project or the COD lists a sample in its space group.", "No moments survive from a start with parallel spins.", "The band gap is indirect, from the zone-boundary point k = (0.5, 0.5, 0) to Γ. The least direct gap lies at Γ. Here k is in the reciprocal axes of the conventional cell."]}, "run_times": {"relaxation_and_ground_state": ["r²SCAN single point, 2 runs (17 atoms): 14 s (49 k-points, spin-polarised) and 14 s (200 k-points) on 4 vCPUs (AMD EPYC).", "r²SCAN relaxation (17 atoms, 49 k-points, 6 steps): 18 s on 4 vCPUs (AMD EPYC).", "r²SCAN single point with band energies, 2 runs (17 atoms, 49 k-points): 9 s (bands at 11 k-points) and 36 s (bands at 44 k-points) on 4 vCPUs.", "Together these used 6.1 vCPU-minutes."]}}